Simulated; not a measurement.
{"formula": "Ag2AlF5", "space_group": "Cmcm", "property": "relaxed structure and formation energy", "method": {"name": "r²SCAN", "program": "dft", "known_error": "On oxides and halides in our tests, it missed measured formation enthalpies by 0.07 eV per atom and volumes by 1% on average. Its competing phases and elements may have used any of our builds. Put on one zero, their energies agreed within 0.13 meV per atom in nine of ten, but about one magnetic run in fifty ended in another state."}, "notes": ["A learned potential took the relaxation's first steps, and DFT finished it. No distortion of lower symmetry was looked for, except any that an order of spins or orbitals brings, so the crystal may be unstable against one.", "The hull is built from a list of measured and predicted phases of these elements, in the same method. Most of those were relaxed by a learned potential and then loosely by DFT, which in a few left the potential's cell as it was.", "In our tests the cohesive energies of 22 transition metals missed by 0.4 eV per atom on average, and a compound carries its elements' errors in proportion.", "A label such as F1 counts that element's sites, in the structure's order.", "The formation energy is relative to fcc Ag, fcc Al and F₂ molecules.", "r²SCAN puts Cu's and Ag's filled d levels too high, so such a compound's gap is typically 1 to 2 eV too narrow, and can close."], "caution": "Some of these results are doubtful; see the notes after them.", "values": {"formation_energy_eV_per_atom": -2.499, "energy_above_hull_meV_per_atom": 46, "cohesive_energy_eV_per_atom": 4.21, "band_gap_eV": 1.95, "gap_is_direct": false, "least_direct_gap_eV": 2.03, "density_g_per_cm3": 4.92, "volume_Å3_per_atom": 14.26, "magnetic_order": "none", "dimensions_of_bonding": 3, "is_polar": false, "nearest_neighbours_Å": {"Al–F": 1.78, "Ag–F": 2.27}, "neighbours": {"Ag": "5 F at 2.27 to 2.71 Å and 1 Ag at 2.95 Å [1 more F at 3.07 Å]", "Al": "6 F (2 at 1.78, 2 at 1.81 and 2 at 1.83 Å) [AlF₆ octahedron]", "F1": "2 Al at 1.83 Å (175° apart)", "F2": "1 Al at 1.78 Å and 2 Ag at 2.27 and 2.44 Å", "F3": "1 Al at 1.81 Å and 3 Ag (2 at 2.36 and 1 at 2.71 Å)"}, "shortest_distances_of_other_pairs_Å": {"Ag–Al": 3.52, "Al–Al": 3.66}, "lowest_mixture_of_other_formulas": [{"formula": "Ag3AlF6", "space_group": "C2/m", "share_of_atoms": 0.833, "formation_energy_eV_per_atom": -2.267, "structure_is_from": "OQMD"}, {"formula": "AlF3", "space_group": "R-3c", "share_of_atoms": 0.167, "formation_energy_eV_per_atom": -3.87, "structure_is_from": "the Materials Project"}], "energy_above_that_mixture_meV_per_atom": 35}, "structure": {"cell": {"a": 3.657, "b": 12.526, "c": 9.961}, "sites": [["Ag", "8f", 0, 0.1293, 0.102], ["Al", "4c", 0, 0.85, 0.25], ["F", "4c", 0, 0.344, 0.25], ["F", "8f", 0, 0.0509, 0.6224], ["F", "8f", 0, 0.2523, 0.6213]], "relaxed_in": "r²SCAN", "before_relaxation": {"source": "a calculated one from the Alexandria database", "space_group": "Cmcm", "cell": {"a": 3.722, "b": 12.685, "c": 10.241}, "sites": [["Ag", "8f", 0, 0.1275, 0.1017], ["Al", "4c", 0, 0.8483, 0.25], ["F", "4c", 0, 0.3433, 0.25], ["F", "8f", 0, 0.053, 0.6235], ["F", "8f", 0, 0.2544, 0.6238]]}}, "notes_on_the_results": {"notes": ["In a separate calculation of its elastic constants at 0 K, a strain lowered the structure's energy, so it came out mechanically unstable. These values are for it undistorted.", "Through its 5 F, Ag shares edges with 3 Ag and 1 Al, and corners with 2 Ag (Ag–F–Ag 101°) and 3 Al. Through its 6 F, Al shares edges with 2 Ag, and corners with 6 Ag and 2 Al (Al–F–Al 175°).", "The crystal lies 46 meV per atom above another structure of this formula, one from Alexandria in space group Immm. That structure has a formation energy of −2.545 eV per atom and 12.9 Å³ per atom, and is listed with 8 atoms in its primitive cell. On its own mesh of k-points, that structure's gap is 2.0 eV in r²SCAN.", "No moments survive from a start with parallel spins.", "The band gap is indirect, from the zone-boundary point k = (0.5, 0.5, 0) to Γ. The least direct gap lies at Γ. Here k is in the reciprocal axes of the conventional cell."]}, "run_times": {"relaxation_and_ground_state": ["The learned potential PET-MAD, first guess at the structure, which DFT may not use (16 atoms): 13 s on 4 vCPUs (AMD EPYC).", "r²SCAN single point, 2 runs (16 atoms): 14 s (40 k-points, spin-polarised) and 18 s (160 k-points) on 4 vCPUs (AMD EPYC).", "r²SCAN relaxation (16 atoms, 40 k-points, 5 steps): 16 s on 4 vCPUs (AMD EPYC).", "r²SCAN single point with band energies (16 atoms, 40 k-points, bands at 83 k-points): 9 s on 16 vCPUs (AMD EPYC).", "r²SCAN single point with band energies (16 atoms, 40 k-points, bands at 16 k-points): 11 s on 4 vCPUs (AMD EPYC).", "Together these used 7.2 vCPU-minutes."]}}